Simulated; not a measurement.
{"formula": "CaV2O6", "space_group": "C2/m", "property": "the gap in a hybrid that is tuned to an exact condition in this crystal", "method": {"name": "an optimally tuned hybrid, starting from the crystal as relaxed in r²SCAN", "program": "Our DFT code; Quantum ESPRESSO 7.5 and the patched development version 8.0dev_s227 for the tuning; Wannier90 4.0.3", "run_in": "an optimally tuned hybrid", "in_general": "It is a PBE-based variant of Wing et al.'s hybrid (arXiv:2012.03278). Exact exchange has a share 1/ε∞ at long range. At short range it is tuned until removing an electron from a valence Wannier function costs its level's depth. Elements beyond Ni bring spin–orbit coupling. On 16 simple solids' measured cells, ours missed measured gaps by 0.13 eV on average, 0.4 at worst, allowing for omitted zero-point motion. Quantum ESPRESSO gives the energies, Wannier90 the function, pydefect the images' term and our DFT code the bands. Our own scripts find the share and the function's level and spread, and take spin–orbit coupling and off-mesh edges from a simpler hybrid.", "caveats": ["With r²SCAN's permittivity in place of a hybrid's, this version's gaps lay 0.1 eV under the published method's on average in 16 solids, and 0.3 eV under at most."]}, "notes": ["The crystal as relaxed in r²SCAN was calculated, with no atom moved, in a hybrid based on PBE whose share of exact exchange changes smoothly with the distance between electrons, from one value to another, and is half-way at 1.3 Å. That distance, set by a range parameter of 0.2 per bohr, is held fixed. Quantum ESPRESSO and Wannier90 tuned the share, and our DFT code gave the bands.", "The share at short range was tuned on a Wannier function of the topmost isolated valence bands (18 per formula unit), the one whose mean level was highest in a first trial. Its centre is at O, and its spread is 1.07 Å²."], "values": {"band_gap_by_the_optimally_tuned_hybrid_in_eV": 5.23, "excess_of_the_least_direct_gap_over_the_band_gap_by_the_optimally_tuned_hybrid_in_eV": 0.02, "tuned_share_of_exact_exchange_at_short_range_in_%": 22.3, "spread_of_the_Wannier_function_that_it's_tuned_on_in_Å²": 1.07}, "structure": {"cell": {"a": 10.114, "b": 3.636, "c": 7.131, "beta": 103.5}, "sites": [["Ca", "2a", 0, 0, 0], ["V", "4i", 0.2362, 0, 0.6712], ["O", "4i", 0.0902, 0, 0.7284], ["O", "4i", 0.246, 0, 0.3964], ["O", "4i", 0.3601, 0, 0.874]], "relaxed_in": "r²SCAN", "starting_structure": "a calculated one from the Materials Project"}, "notes_on_the_results": {"notes": ["At long range the share is 26.7%, the inverse of the electronic permittivity, which by perturbation theory in r²SCAN is 3.74, the mean of the principal values 3.33, 3.60 and 4.30.", "In exact theory, taking an electron out of the highest filled level costs just that level's depth. A solid's bands are too spread out to show whether a hybrid obeys this, so it is asked of the function. In a cell of 45 atoms, with 0.64 eV added for the hole's periodic images, taking the electron out cost 0.06 eV more than the depth at a share of 21%, and 0.40 eV less than the depth at a share of 31%. A straight line through those gives the tuned share, 22.3%. An error of a tenth in the images' term would move that by 1.4 points.", "Band gap in the tuned hybrid, without spin–orbit coupling: 5.23 eV, indirect, from the zone-boundary point k = (1, 0, 0) to the zone-boundary point k = (0.5, 0.5, 0). The least direct gap is 5.25 eV, at the zone-boundary point k = (1, 0, 0). Here k is in the reciprocal axes of the conventional cell."]}, "run_times": {"this_calculation": ["Our DFT code, r²SCAN DFPT permittivity and Born charges with their ground state (9 atoms, 100 k-points, 100-point k-mesh for the density and further k-points of its own for the field's response): 8 s on 16 vCPUs (AMD EPYC).", "pydefect, image-charge correction: 2 s on 4 vCPUs (AMD EPYC).", "Our DFT code, PBE-based global hybrid single point with band energies (9 atoms, 50 k-points, bands at 6 k-points): 63 s on 16 vCPUs (Intel Xeon).", "Our DFT code, range-separated hybrid single point (9 atoms, 50 k-points): 33 s on 16 vCPUs (Intel Xeon)."]}}